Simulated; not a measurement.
{"formula": "Sc3Zn7Ga2", "space_group": "R-3m", "property": "Bader charges", "method": {"name": "r²SCAN, with Bader's analysis of the density", "program": "our DFT code", "known_error": "In our tests on over 100 crystals, our DFT code's and VASP's mean charges of an element differed by 0.01 e in the median, and by about 0.3 e at most, in perchlorates, where our DFT code's match a calculation with all the electrons."}, "notes": ["A Bader charge is not an oxidation state: in a salt it's usually smaller, and in an alloy it also counts how the atoms share the space.", "Our own script averages the atoms' charges, and gives any maximum of the density on a bond between two like atoms of a non-metal or metalloid to those atoms.", "Electrons between the atoms, as in an electride, count as an atom's unless the density has a maximum there."], "caution": "The crystal's structure or ground state is in some doubt; see the notes after the results.", "values": {"mean_charges_e": {"Sc": 1.46, "Zn": -0.51, "Ga": -0.42}, "mean_basin_volumes_Å3": {"Sc": 12.8, "Zn": 17.5, "Ga": 18.1}}, "structure": {"cell": {"a": 5.235, "c": 24.862}, "sites": [["Sc", "3a", 0, 0, 0], ["Sc", "6c", 0, 0, 0.1422], ["Zn", "3b", 0, 0, 0.5], ["Zn", "18h", 0.1631, 0.8369, 0.2484], ["Ga", "6c", 0, 0, 0.3349]], "relaxed_in": "r²SCAN", "starting_structure": "a calculated one from the Alexandria database"}, "ground_state": {"method": "r²SCAN", "program": "our DFT code", "energy_above_hull_meV_per_atom": 117, "magnetic_order": "antiferromagnetic", "kind_of_order_is_decided_in_this_method": false}, "notes_on_the_results": {"notes": ["The remaining notes are on the crystal's structure and ground state.", "The magnetic order is undecided, since the lowest states are too close to rank with confidence. DFT often gives a metal weak moments that the real one lacks, so this one's may not be real."]}, "run_times": {"this_property": ["Our DFT code, r²SCAN single point with Bader charges (24 atoms, 256 k-points, spin-polarised): 3.8 min on 16 vCPUs (Intel Xeon)."]}}